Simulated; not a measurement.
{"material": "amorphous SiO₂/largely crystalline HfO₂ with an oxide layer of Be, at 10.9×10¹⁴ cations/cm²", "family": "thinner and thicker dipole layers between amorphous silica and largely crystalline hafnia", "design": {"dopant": "Be", "codopant": null, "share": 50, "cations": 12}, "added_cations_1e14_per_cm2": {"Be": 10.88}, "method": "Learned potentials made this structure. NEP89 quenched the two films, and PET-MAD relaxed them, and then, with every mass set to 25 u, melted the middle of the stack at 5000 K, held it at 3200 K for 4.5 ps, cooled it to 1400 K in 9 ps and then to 100 K, and relaxed it. r²SCAN at 500 eV (PAW, Γ point, dipole correction) then relaxed it for up to 12 steps, towards 0.12 eV/Å. Atoms tagged 0 stayed where the potentials put them, and those tagged 2 moved as one body. The undoped stacks' and crystalline oxides' values were calculated beforehand in the DFT code, with the same PAW files. A threshold shift is the vacuum step of a blank, which is the same stack with a layer of HfO₂, less this stack's. The blank's layer has as many cations as this one. What HSE06 adds to the blank is taken from a blank with eight. No cell was tested for whether bonds still join the silica to the hafnia.", "check_against_measurements": "At this dose the method failed its check. With La, Al and Y, mean shifts from the blank were 0.37 V off, where predicting no shift gives 0.29, though the three came out in the measured order. From the stack with no layer, which wasn't the check's zero, they were 0.20 V off. The measured values were interpolated or scaled from other doses, and the other elements and quantities are unchecked at this one. No measured shift was compared for Be.", "limits": "There is no silicon channel, gate metal or fixed charge, and the layer was put at the interface by hand. The potentials have no explicit long-range electrostatics. PET-MAD's energies favour large dipoles more than r²SCAN's do, so it probably exaggerates differences between layers. The slab's free faces can set its gap. The melt's height is fixed by an assumed volume for each oxide, which the added thickness mostly repeats.", "note": "This is one small glass. Its step scatters from glass to glass by 0.6 to 1.2 V, depending on the layer, so only the mean of many is a prediction. A state's shares are as the DFT code divides it among the atoms, and another division would give other shares.", "zero_of_the_shifts": "The blank only adds HfO₂ to HfO₂, which should shift nothing, yet its vacuum step lies 0.41 ± 0.05 V from that of the stack with no layer, for an unknown cause. So the zero of these shifts is unsure by about that much, and those from the blank were mostly more negative than the measured ones. This layer's mean shift is negative from the blank and positive from the stack with no layer, so the calculation doesn't show which way it moves a threshold.", "threshold_shift_of_all_cells_V": {"mean": -0.054, "standard_error": 0.084, "cells": 128, "mean_from_the_stack_with_no_layer": 0.356}, "r2SCAN": {"vacuum_step_hafnia_less_silica_eV": -2.564, "slab_gap_eV": 3.594, "highest_filled_state_shares": {"O": 0.95, "Si": 0.03, "Hf": 0.0, "Be": 0.02}, "lowest_empty_state_shares": {"O": 0.4, "Si": 0.0, "Hf": 0.6, "Be": 0.0}, "threshold_shift_V": 0.313, "largest_force_left_eV_per_angstrom": 0.114, "dopants": {"Be": {"effective_coordination_number": 3.04, "oxygen_bond_angstrom": 1.569, "share_of_its_oxygens_on_Si": 0.59, "share_of_its_oxygens_on_Hf": 0.37}}, "Si_O_Si_bridges": 39, "oxygens_on_one_Si": 18, "O_O_bonds": 0}, "structure_from_the_learned_potentials": {"cell_angstrom": [10.5, 10.5, 28.0], "elements": "O O O O O Si Si Si Si O Si Si O O O O O O O O Si Si O O Si Si O O O O Si O O Si Si O O Si O O Si Si Si Si O Si O O O O O O Si Si O O O Si O O O O O Si O O O O O Si O O Hf O Hf Hf Hf Hf O O O O O O O O O O O Hf O O O O O O O O O O O O O O Hf Hf Hf O O O O O Hf Hf Hf O O O O O Hf Hf Hf Hf Hf Hf O Hf O Hf Hf O O O O O Hf Hf O O Hf O O O O Be Be Be O Be O Be Be Be Be Be O O Be O O O Be O O O O Be", "tags": "011010011110010011100101011000111100001111111011100001110000000000111001221111211121211221222121121212211212212121211212122122221122111121222112111111111111111111111111", "positions_angstrom": [[1.5, 6.109, 8.611], [0.058, 1.692, 11.567], [7.81, 2.24, 14.768], [9.453, 1.032, 5.284], [8.708, 8.228, 14.296], [4.208, 8.184, 6.289], [9.647, 2.476, 6.079], [8.96, 6.855, 13.518], [0.046, 8.465, 11.588], [4.922, 10.446, 11.226], [7.822, 5.11, 9.429], [3.072, 6.487, 8.477], [7.533, 4.379, 7.98], [1.719, 3.317, 11.994], [8.498, 3.562, 5.665], [2.8, 2.696, 7.603], [2.218, 1.481, 9.869], [9.558, 3.978, 12.831], [1.493, 9.02, 12.067], [9.347, 2.106, 7.642], [7.524, 4.675, 6.394], [2.505, 3.654, 13.403], [7.769, 8.031, 7.722], [3.726, 9.932, 13.284], [6.704, 9.218, 7.752], [0.027, 6.775, 8.949], [5.135, 4.161, 10.677], [3.265, 4.152, 5.518], [8.193, 6.123, 6.009], [9.105, 8.671, 5.482], [5.298, 10.105, 12.722], [4.514, 1.314, 16.885], [9.188, 0.403, 9.75], [6.357, 2.417, 13.988], [9.963, 10.041, 5.795], [0.976, 9.902, 5.276], [5.645, 8.907, 6.567], [2.952, 1.328, 8.467], [6.764, 3.252, 12.668], [2.942, 2.264, 14.1], [5.154, 5.737, 10.545], [2.406, 8.953, 13.395], [10.24, 4.425, 14.278], [4.099, 6.36, 13.439], [9.329, 5.78, 9.451], [2.338, 2.895, 6.046], [10.095, 7.135, 12.395], [3.823, 6.481, 9.936], [6.585, 6.148, 9.81], [3.351, 7.867, 7.642], [0.69, 3.065, 5.914], [9.98, 10.101, 7.417], [4.397, 5.188, 6.157], [5.593, 0.403, 9.813], [6.065, 9.408, 9.248], [2.822, 7.379, 13.498], [5.934, 4.643, 5.954], [2.359, 10.478, 5.891], [3.961, 5.355, 7.725], [3.424, 9.337, 5.469], [2.252, 0.192, 7.523], [2.692, 1.472, 5.296], [4.458, 0.77, 8.731], [8.807, 7.499, 6.616], [10.143, 7.243, 7.479], [4.354, 6.725, 5.542], [0.132, 8.003, 10.04], [5.105, 6.938, 14.573], [7.829, 4.026, 10.645], [9.003, 0.622, 8.199], [7.481, 0.161, 7.769], [9.763, 8.374, 16.853], [3.972, 4.862, 22.296], [5.122, 3.111, 22.72], [8.227, 8.399, 18.563], [5.626, 3.209, 17.162], [0.431, 6.678, 17.534], [0.467, 10.072, 17.352], [10.372, 3.12, 22.724], [4.117, 3.036, 18.67], [4.119, 6.562, 19.166], [4.879, 5.059, 17.402], [2.68, 3.118, 22.671], [9.777, 5.03, 17.313], [5.443, 4.862, 20.906], [7.478, 4.113, 16.756], [4.161, 10.055, 18.702], [5.442, 8.364, 20.904], [10.369, 10.12, 22.719], [3.309, 0.616, 15.182], [7.927, 10.118, 22.67], [7.969, 8.368, 20.712], [5.444, 1.365, 20.901], [6.864, 10.083, 19.073], [2.678, 10.115, 22.667], [9.379, 3.162, 18.888], [1.747, 4.943, 17.161], [2.722, 1.37, 20.712], [9.653, 5.882, 14.631], [2.72, 8.369, 20.707], [7.178, 1.122, 16.962], [5.12, 10.114, 22.717], [5.117, 6.612, 22.719], [9.88, 1.405, 17.152], [5.708, 10.063, 17.306], [1.308, 10.12, 21.194], [3.056, 1.31, 18.563], [7.971, 4.866, 20.715], [10.368, 6.617, 22.72], [1.802, 9.726, 14.704], [7.926, 6.621, 22.67], [4.871, 7.88, 17.283], [6.561, 3.114, 21.194], [8.346, 1.364, 18.65], [1.311, 3.121, 21.196], [8.893, 10.36, 15.066], [6.812, 6.564, 18.838], [7.972, 1.37, 20.713], [9.538, 9.702, 12.132], [7.93, 3.118, 22.671], [3.147, 4.842, 18.625], [3.97, 8.363, 22.293], [9.221, 8.367, 22.298], [8.185, 4.896, 18.585], [6.557, 6.614, 21.195], [9.224, 4.867, 22.299], [2.676, 6.619, 22.663], [3.976, 1.364, 22.295], [1.613, 6.637, 19.118], [0.293, 3.294, 17.44], [6.559, 10.116, 21.194], [0.192, 8.369, 20.908], [1.612, 2.968, 18.962], [6.831, 3.09, 18.989], [1.578, 10.212, 19.029], [9.377, 6.764, 18.889], [9.224, 1.369, 22.299], [3.162, 8.26, 18.659], [0.194, 1.373, 20.908], [2.721, 4.864, 20.71], [1.306, 6.618, 21.191], [9.423, 10.062, 18.763], [3.641, 4.814, 13.376], [0.192, 4.868, 20.906], [9.836, 3.408, 15.453], [7.982, 4.112, 12.19], [0.114, 3.077, 12.095], [8.189, 1.032, 15.692], [6.454, 1.695, 10.203], [6.317, 3.109, 10.812], [6.261, 8.857, 12.944], [5.329, 6.507, 18.096], [9.013, 9.64, 13.685], [1.52, 1.98, 11.025], [9.665, 0.539, 11.113], [8.582, 8.898, 15.767], [7.316, 8.829, 16.762], [1.782, 8.326, 17.19], [6.336, 7.301, 12.936], [5.456, 3.106, 15.123], [1.981, 1.006, 16.774], [5.11, 6.52, 12.106], [4.874, 8.012, 15.702], [4.671, 9.584, 15.59], [7.59, 6.279, 12.925], [1.327, 4.408, 14.243], [5.749, 0.933, 13.615], [8.284, 3.409, 15.685]]}, "structure_after_r2SCAN": {"cell_angstrom": [10.5, 10.5, 28.0], "elements": "O O O O O Si Si Si Si O Si Si O O O O O O O O Si Si O O Si Si O O O O Si O O Si Si O O Si O O Si Si Si Si O Si O O O O O O Si Si O O O Si O O O O O Si O O O O O Si O O Hf O Hf Hf Hf Hf O O O O O O O O O O O Hf O O O O O O O O O O O O O O Hf Hf Hf O O O O O Hf Hf Hf O O O O O Hf Hf Hf Hf Hf Hf O Hf O Hf Hf O O O O O Hf Hf O O Hf O O O O Be Be Be O Be O Be Be Be Be Be O O Be O O O Be O O O O Be", "tags": "011010011110010011100101011000111100001111111011100001110000000000111001221111211121211221222121121212211212212121211212122122221122111121222112111111111111111111111111", "positions_angstrom": [[1.5, 6.109, 8.611], [0.144, 1.304, 11.665], [7.829, 1.808, 14.619], [9.453, 1.032, 5.284], [8.672, 7.858, 14.18], [4.208, 8.184, 6.289], [9.647, 2.476, 6.079], [8.929, 6.484, 13.41], [0.039, 8.178, 11.611], [4.801, 10.274, 11.183], [7.823, 5.042, 9.439], [3.072, 6.487, 8.477], [7.533, 4.379, 7.98], [1.72, 3.016, 12.04], [8.498, 3.562, 5.665], [2.8, 2.696, 7.603], [2.221, 1.413, 9.864], [9.561, 3.646, 12.747], [1.456, 8.702, 12.188], [9.347, 2.106, 7.642], [7.524, 4.675, 6.394], [2.496, 3.382, 13.437], [7.769, 8.031, 7.722], [3.712, 9.593, 13.264], [6.704, 9.218, 7.752], [0.015, 6.713, 8.925], [5.106, 4.006, 10.571], [3.265, 4.152, 5.518], [8.193, 6.123, 6.009], [9.105, 8.671, 5.482], [5.247, 9.812, 12.622], [4.69, 0.873, 16.807], [9.166, 0.386, 9.753], [6.364, 2.098, 13.891], [9.963, 10.041, 5.795], [0.976, 9.902, 5.276], [5.645, 8.907, 6.567], [2.952, 1.328, 8.467], [6.759, 3.001, 12.622], [2.909, 1.998, 14.17], [5.12, 5.586, 10.487], [2.41, 8.606, 13.476], [10.231, 4.079, 14.206], [4.134, 6.032, 13.447], [9.321, 5.723, 9.447], [2.338, 2.895, 6.046], [10.114, 6.793, 12.342], [3.819, 6.416, 9.936], [6.572, 6.053, 9.844], [3.351, 7.867, 7.642], [0.69, 3.065, 5.914], [9.98, 10.101, 7.417], [4.397, 5.188, 6.157], [5.535, 0.3, 9.819], [6.047, 9.344, 9.235], [2.847, 7.043, 13.564], [5.934, 4.643, 5.954], [2.359, 10.478, 5.891], [3.961, 5.355, 7.725], [3.424, 9.337, 5.469], [2.252, 0.192, 7.523], [2.692, 1.472, 5.296], [4.458, 0.77, 8.731], [8.807, 7.499, 6.616], [10.143, 7.243, 7.479], [4.354, 6.725, 5.542], [0.141, 7.91, 10.039], [5.162, 6.539, 14.568], [7.811, 3.884, 10.589], [9.003, 0.622, 8.199], [7.481, 0.161, 7.769], [9.938, 7.894, 16.664], [4.162, 4.341, 22.168], [5.312, 2.59, 22.593], [8.403, 7.906, 18.425], [5.784, 2.757, 17.103], [0.62, 6.183, 17.388], [0.67, 9.588, 17.165], [10.562, 2.6, 22.597], [4.294, 2.568, 18.603], [4.298, 6.086, 19.088], [5.053, 4.603, 17.324], [2.87, 2.598, 22.544], [9.982, 4.52, 17.18], [5.632, 4.341, 20.779], [7.637, 3.635, 16.655], [4.335, 9.587, 18.615], [5.631, 7.843, 20.776], [10.558, 9.599, 22.592], [3.474, 0.306, 15.125], [8.116, 9.597, 22.542], [8.158, 7.847, 20.585], [5.633, 0.844, 20.774], [7.049, 9.577, 18.958], [2.867, 9.594, 22.539], [9.568, 2.669, 18.757], [1.948, 4.426, 17.029], [2.911, 0.85, 20.584], [9.516, 5.477, 14.558], [2.909, 7.848, 20.58], [7.328, 0.673, 16.854], [5.309, 9.593, 22.589], [5.306, 6.091, 22.592], [10.092, 0.917, 17.058], [5.862, 9.601, 17.218], [1.497, 9.6, 21.066], [3.229, 0.843, 18.476], [8.16, 4.346, 20.587], [10.558, 6.096, 22.593], [1.875, 9.395, 14.804], [8.115, 6.1, 22.542], [5.044, 7.429, 17.223], [6.75, 2.594, 21.067], [8.555, 0.865, 18.517], [1.5, 2.6, 21.068], [8.986, 9.954, 14.984], [6.991, 6.065, 18.731], [8.162, 0.849, 20.586], [9.493, 9.394, 12.081], [8.119, 2.597, 22.544], [3.325, 4.376, 18.512], [4.16, 7.842, 22.165], [9.41, 7.846, 22.17], [8.394, 4.401, 18.452], [6.746, 6.093, 21.068], [9.413, 4.346, 22.171], [2.866, 6.098, 22.535], [4.165, 0.843, 22.168], [1.793, 6.116, 18.982], [0.498, 2.777, 17.306], [6.748, 9.595, 21.067], [0.381, 7.848, 20.78], [1.779, 2.48, 18.866], [7.022, 2.578, 18.881], [1.763, 9.694, 18.882], [9.57, 6.277, 18.731], [9.414, 0.849, 22.171], [3.34, 7.78, 18.542], [0.383, 0.852, 20.781], [2.911, 4.343, 20.582], [1.495, 6.097, 21.064], [9.614, 9.548, 18.598], [3.677, 4.488, 13.374], [0.381, 4.347, 20.778], [9.926, 2.937, 15.301], [7.981, 3.843, 12.12], [0.13, 2.724, 12.09], [8.174, 0.58, 15.515], [6.437, 1.528, 10.28], [6.288, 2.976, 10.745], [6.237, 8.577, 12.79], [5.504, 6.034, 18.017], [8.985, 9.274, 13.597], [1.565, 1.691, 11.1], [9.679, 0.266, 11.103], [8.715, 8.464, 15.668], [7.466, 8.368, 16.656], [1.973, 7.81, 17.065], [6.356, 7.023, 12.741], [5.5, 2.737, 15.076], [2.148, 0.642, 16.71], [5.07, 6.26, 12.082], [4.976, 7.6, 15.658], [4.76, 9.159, 15.538], [7.572, 5.974, 12.748], [1.317, 4.226, 14.202], [5.668, 0.625, 13.573], [8.39, 2.931, 15.554]]}, "run_times": ["melt and quench of 2 cells with the learned potential PET-MAD, 64 runs (168 atoms): 2,757 to 4,748 s each on 4 vCPUs (AMD EPYC, Intel Xeon).", "r²SCAN relaxation, 128 runs (168 atoms): 110 to 756 s each on 16 vCPUs (AMD EPYC, Intel Xeon).", "HSE06 single point, 4 runs (168 atoms): 396 to 638 s each on 16 vCPUs (AMD EPYC, Intel Xeon)."]}